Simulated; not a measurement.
{"reaction": "Co(CO)2(NO)(thf) → Co(CO)2(NO) + THF", "what": "Loss of thf from dicarbonyl(nitrosyl)(tetrahydrofuran)cobalt as a neutral molecule, in the gas", "ligands": {"CO": "carbonyl", "NO": "nitrosyl", "thf": "tetrahydrofuran"}, "about": "Each species is calculated as one uncharged molecule in vacuum, in its lowest form found, whatever its form in a real solid, liquid or vapour. Molecules are chosen to fill series, and some have never been made.", "series": ["Loss of L from Co(CO)2(NO)L as a neutral molecule, in the gas"], "method": {"program": "The DFT code, in Gaussian basis sets, with all electrons and scalar relativity (X2C).", "structures": "Shapes, conformers and spins were searched with the learned potential OrbMol-v2. The lowest few of each spin were then relaxed in PBE0-D3(BJ), which also gave the harmonic vibrations. That used x2c-TZVPPall on C and H, and the energies' basis on other atoms.", "energies": "Single points on those structures, each with a search for lower electronic states, in x2c-TZVPPall (quadruple zeta from K on) with added diffuse functions, and with no counterpoise correction. Open shells are unrestricted, and so is a singlet where that lowers it. Each species has the spin that is lowest in ωB97M-V, which is the main method. ωB97M(2) is a double hybrid. Its second-order term can fail badly for a partly filled d shell, above all in the first row.", "thermal_terms": "An ideal gas at 1 bar, of rigid rotors with PBE0-D3(BJ)'s unscaled harmonic vibrations. The entropy of modes under about 100 cm⁻¹ is damped by Grimme's formula. Only one conformer counts, so entropies and free energies of floppy molecules are rough. All the methods share these terms, and the spin–orbit shift.", "charges_and_bond_orders": "Intrinsic charges and spin populations come from the DFT code's own form of intrinsic atomic orbitals, and bond orders are Wiberg–Mayer indices in similar orbitals.", "spin_orbit_coupling": "Only degenerate radicals' first-order lowering is counted, from their PBE0 orbitals, or for a free atom from the DFT code's built-in PBE atom."}, "check_against_measurements": "On 25 measured binding enthalpies of neutral ligands (mostly CO on transition metals, and amines and ethers on group 13), ωB97M-V is off by a mean of 13 kJ/mol (12%), and misses the marks that were set beforehand. Its changes between like molecules are 52% off, and 23 of the 27 clear ones have the right sign. The other methods' mean errors are PBE0-D3(BJ) 14% (a miss), r²SCAN-D4 17% (a miss), ωB97M(2) 27% (a miss), CCSD(T) 9.9% on 18. CCSD(T)'s leaves out 2 cases with a free Cu atom or opposed spins, withheld by a rule made after this check showed that such values can be far off.", "check_of_the_search": "Of 139 random reactions that were searched again, with 2.5 times the effort and other random starts, 0 of 263 species and 2 of 32 saddles came out over 4 kJ/mol lower. The largest fall in a barrier was 41 kJ/mol (13%). The reaction enthalpies moved by a mean of 0.1 kJ/mol (0.04%). That leaves out 1 whose repeat hadn't ended.", "doubts": ["Some of these results are doubtful; see the notes after them."], "products_less_reactants": {"enthalpy_at_298_K_kJ_per_mol": {"ωB97M-V": 70.8, "PBE0-D3(BJ)": 68.9, "r²SCAN-D4": 82.2, "ωB97M(2)": 88.5}, "agreement": "The 4 values agree on its sign. They span 20 kJ/mol, or 28% of ωB97M-V's.", "no_value": {"CCSD(T)": "A species has opposed spins, which this run wasn't set up to hold."}, "its_parts_kJ_per_mol": {"ωB97M-V electronic energy": 77.9, "spin–orbit shift": 0.0, "PBE0-D3(BJ) zero-point energy": -5.5, "heating to 298 K": -1.6}, "PBE0-D3(BJ)_entropy_at_298_K_J_per_mol_K": 161, "ωB97M-V_Gibbs_energy_at_1_bar_kJ_per_mol": {"298 K": 23, "500 K": -13, "700 K": -48}, "D3(BJ)_dispersion's_part_of_PBE0's_value_kJ_per_mol": 15.0}, "the_broken_bond_in_PBE0-D3(BJ)": {"ligand": "thf", "distances_Å": {"Co–O": 2.108}, "bond_order": 0.14, "relaxed_force_constant_N_per_m": 76, "ligand's_intrinsic_charge_e": 0.09, "ligand's_Bader_charge_e": 0.06, "electronic_energy_to_part_the_unrelaxed_fragments_kJ_per_mol": 82, "their_relaxation_afterwards_kJ_per_mol": {"the rest": -4, "the ligand": -2}}, "ceilings_on_the_rate": {"method": "A rough ceiling, as no path was searched: the equilibrium constant, times the rate at which the two products would rejoin if every collision of hard spheres 5 Å across did so, and at most kT/h. A barrier to rejoining, a change of spin or the need to line up makes the real rate lower, perhaps by powers of ten. It's the forward rate alone, in the high-pressure limit, so a small molecule at a reactor's pressure can be far slower, and a surface far faster. The rates aren't checked against measurements, and an error of 10 kJ/mol changes one 8-fold at 300 °C. The methods share their entropies, whose error can be tenfold too, and isn't in the spread.", "200 °C": {"log10_of_the_rate_per_s": {"ωB97M-V": 10.6, "PBE0-D3(BJ)": 10.8, "r²SCAN-D4": 9.3, "ωB97M(2)": 8.6}, "spread_across_methods_in_powers_of_ten": 2.2, "in_ωB97M-V": {"set_by": "the products' parting", "ΔH_kJ_per_mol": 68, "log10_of_the_prefactor_of_exp(−ΔH/RT)_per_s": 18.1}}, "300 °C": {"log10_of_the_rate_per_s": {"ωB97M-V": 12.0, "PBE0-D3(BJ)": 12.2, "r²SCAN-D4": 11.0, "ωB97M(2)": 10.4}, "spread_across_methods_in_powers_of_ten": 1.8, "in_ωB97M-V": {"set_by": "the products' parting", "ΔH_kJ_per_mol": 67, "log10_of_the_prefactor_of_exp(−ΔH/RT)_per_s": 18.1}}, "400 °C": {"log10_of_the_rate_per_s": {"ωB97M-V": 13.0, "PBE0-D3(BJ)": 13.1, "r²SCAN-D4": 12.1, "ωB97M(2)": 11.6}, "spread_across_methods_in_powers_of_ten": 1.5, "in_ωB97M-V": {"set_by": "the products' parting", "ΔH_kJ_per_mol": 65, "log10_of_the_prefactor_of_exp(−ΔH/RT)_per_s": 18.0}}}, "species": [{"species": "Co(CO)2(NO)(thf)", "name": "dicarbonyl(nitrosyl)(tetrahydrofuran)cobalt", "formula": "C6H8CoNO4", "spin": "singlet", "⟨S²⟩_in_ωB97M-V": 1.055, "starts_relaxed": {"by the learned potential": 24, "by DFT, until clearly higher": 3}, "in_PBE0-D3(BJ)": {"bonds_to_the_centre": [{"ligand": "CO", "count": 2, "distances_Å": {"Co–C": 1.799}, "bond_order": 0.77, "relaxed_force_constant_N_per_m": 233, "ligand's_intrinsic_charge_e": -0.22}, {"ligand": "NO", "count": 1, "distances_Å": {"Co–N": 1.691}, "bond_order": 0.9, "relaxed_force_constant_N_per_m": 292, "ligand's_intrinsic_charge_e": -0.41}, {"ligand": "thf", "count": 1, "distances_Å": {"Co–O": 2.108}, "bond_order": 0.14, "relaxed_force_constant_N_per_m": 76, "ligand's_intrinsic_charge_e": 0.09}], "angles_degrees": {"C–Co–C": [103], "C–Co–N": [119], "C–Co–O": [101], "N–Co–O": [111]}, "centre's_charge_e": {"intrinsic": 0.75, "Bader": 0.82}, "centre's_intrinsic_spin_population": 1.37, "dipole_moment_D": 5.54, "highest_filled_level_eV": -5.86, "orbital_gap_eV": 4.27, "zero_point_energy_kJ_per_mol": 374.0, "entropy_at_298_K_J_per_mol_K": 506, "strongest_harmonic_infrared_bands_[cm⁻¹,km/mol]": [[953, 71], [1112, 46], [1852, 990], [2086, 1161], [2144, 509]], "atoms_Å": "Co 0.000 0.000 0.000; C -1.532 -0.824 -0.458; O -2.470 -1.429 -0.689; C 1.213 -0.769 -1.090; O 1.976 -1.338 -1.715; N 0.362 0.192 1.641; O 0.597 0.233 2.785; C -1.058 4.025 -1.219; C -0.761 3.447 -2.614; C -0.435 1.976 -2.348; O -0.238 1.873 -0.938; C -1.150 2.793 -0.339; H -1.973 4.615 -1.192; H -0.238 4.661 -0.885; H 0.076 3.962 -3.082; H -1.617 3.536 -3.282; H 0.477 1.624 -2.827; H -1.262 1.320 -2.641; H -2.158 2.360 -0.346; H -0.835 2.941 0.692"}}, {"species": "Co(CO)2(NO)", "name": "dicarbonyl(nitrosyl)cobalt", "formula": "C2CoNO3", "spin": "singlet", "⟨S²⟩_in_ωB97M-V": 1.048, "starts_relaxed": {"by the learned potential": 16, "by DFT, until clearly higher": 6}, "in_PBE0-D3(BJ)": {"bonds_to_the_centre": [{"ligand": "CO", "count": 2, "distances_Å": {"Co–C": 1.808}, "bond_order": 0.74, "relaxed_force_constant_N_per_m": 226, "ligand's_intrinsic_charge_e": -0.16}, {"ligand": "NO", "count": 1, "distances_Å": {"Co–N": 1.682}, "bond_order": 0.94, "relaxed_force_constant_N_per_m": 304, "ligand's_intrinsic_charge_e": -0.35}], "angles_degrees": {"C–Co–C": [108], "C–Co–N": [121]}, "centre's_charge_e": {"intrinsic": 0.67, "Bader": 0.75}, "centre's_intrinsic_spin_population": 1.34, "dipole_moment_D": 1.57, "highest_filled_level_eV": -6.55, "orbital_gap_eV": 3.68, "zero_point_energy_kJ_per_mol": 61.1, "entropy_at_298_K_J_per_mol_K": 370, "strongest_harmonic_infrared_bands_[cm⁻¹,km/mol]": [[396, 42], [469, 74], [1877, 1024], [2114, 1407], [2177, 461]], "atoms_Å": "Co 0.000 0.000 0.000; C -0.309 1.130 -1.377; O -0.464 1.918 -2.178; C 1.664 -0.680 -0.195; O 2.744 -1.023 -0.256; N -0.623 0.320 1.529; O -0.992 0.613 2.592"}}, {"species": "THF", "name": "tetrahydrofuran", "formula": "C4H8O", "smiles": "C1CCOC1", "spin": "singlet"}], "notes_on_the_results": {"doubts": ["In ωB97M-V, Co(CO)2(NO)(thf) is a mixture of spins (⟨S²⟩ is 1.06, against 0.00 for a pure singlet), and its energy isn't corrected for that.", "The DFT code warned of Co(CO)2(NO)(thf) in r²SCAN-D4 (changed spin), so that method's value is less sure.", "In ωB97M-V, Co(CO)2(NO) is a mixture of spins (⟨S²⟩ is 1.05, against 0.00 for a pure singlet), and its energy isn't corrected for that.", "The DFT code warned of Co(CO)2(NO) in r²SCAN-D4 (changed spin), so that method's value is less sure."]}, "run_times": ["search over shapes, conformers and spins, with the learned potential OrbMol-v2, 3 runs (7 to 20 atoms): 16 to 192 s each on 4 vCPUs (AMD EPYC).", "PBE0-D3(BJ) relaxations and vibrations, in the DFT code (20 atoms): 2,769 s on 8 vCPUs (AMD EPYC).", "single points in four functionals, with PBE0's charges and bond orders, in the DFT code (20 atoms): 751 s on 8 vCPUs (AMD EPYC).", "PBE0-D3(BJ) relaxations and vibrations, in the DFT code, 2 runs (7 to 13 atoms): 22 to 2,019 s each on 4 vCPUs (AMD EPYC).", "single points in four functionals, with PBE0's charges and bond orders, in the DFT code, 2 runs (7 to 13 atoms): 46 to 264 s each on 4 vCPUs (AMD EPYC).", "CCSD(T) in a triple-zeta basis, and MP2 in a quadruple-zeta one, in the DFT code (20 atoms): 89 s on one H200.", "CCSD(T) in a triple-zeta basis, and MP2 in a quadruple-zeta one, in the DFT code (20 atoms): 77 s on one H100.", "CCSD(T) in a triple-zeta basis, and MP2 in a quadruple-zeta one, in the DFT code, 2 runs (7 atoms): 243 to 324 s each on 8 vCPUs (AMD EPYC).", "CCSD(T) in a triple-zeta basis, and MP2 in a quadruple-zeta one, in the DFT code (13 atoms): 18 s on 16 vCPUs (AMD EPYC).", "PBE0-D3(BJ) single points of the two unrelaxed fragments, in the DFT code (7 atoms): 52 s on 8 vCPUs (AMD EPYC)."]}